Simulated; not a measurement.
{"formula": "Co2HTeO6", "space_group": "P1", "property": "effective masses", "method": {"name": "r²SCAN+U without spin–orbit coupling or phonons, as the bare bands' conductivity masses, averaged over each edge's carriers at 300 K", "program": "The DFT code and BoltzTraP2 26.3.1"}, "notes": ["A carrier's mass is the harmonic mean over directions.", "The distance to the next band is the least at one k-point, among the states within 0.1 eV of the edge.", "The moments are held in their order, which a real crystal may have lost at 300 K. Another order, even of nearly the same energy, can halve or double a heavy mass.", "These masses can depend strongly on the U, and with the same U two codes differed by a quarter in one of our tests. Real carriers in such a crystal may hop as small polarons, which are left out.", "The remaining notes are on the crystal's structure and ground state.", "In our tests on oxides, the gap in r²SCAN with a U missed measured ones by 0.5 eV on average, and was about as often too wide as too narrow.", "r²SCAN+U can choose the wrong magnetic order, or give one to a crystal that really has none."], "caution": "Some of these results are doubtful; see the notes after them.", "values": {"electron_mass_mₑ": 8.1, "electron_masses_by_direction_mₑ": {"at 18° from [01−1]": 6.0, "at 3° from a": 9.0, "at 14° from [1−1−1]": 10}, "electron_density_of_states_mass_mₑ": 12, "effective_density_of_conduction_states_at_300_K_per_cm3": 1.1e+21, "distance_to_the_next_conduction_band_of_its_spin_eV": 0.01, "hole_mass_mₑ": 21, "hole_masses_by_direction_mₑ": {"at 12° from [1−11]": 14, "at 16° from [110]": 25, "at 13° from [1−1−1]": 34}, "hole_density_of_states_mass_mₑ": 23, "effective_density_of_valence_states_at_300_K_per_cm3": 2.7e+21, "distance_to_the_next_valence_band_of_its_spin_eV": 0.03}, "structure": {"cell": {"a": 5.018, "b": 5.039, "c": 5.181, "alpha": 69.74, "beta": 81.35, "gamma": 60.42}, "sites": [["Co", "1a", 0, 0, 0], ["Co", "1a", 0.3268, 0.4796, 0.621], ["H", "1a", 0.1717, 0.2364, 0.2507], ["Te", "1a", 0.6626, 0.6829, 0.9961], ["O", "1a", 0.3223, 0.0598, 0.7762], ["O", "1a", 0.3384, 0.6189, 0.2177], ["O", "1a", 0.6922, 0.4149, 0.7916], ["O", "1a", 0.7087, 0.8907, 0.2137], ["O", "1a", 0.9794, 0.2426, 0.2256], ["O", "1a", 0.9723, 0.7784, 0.7827]], "relaxed_in": "r²SCAN+U (U = 2.3 eV on Co)", "starting_structure": "a calculated one from the Alexandria database"}, "ground_state": {"method": "r²SCAN+U", "program": "dft", "energy_above_hull_meV_per_atom": 49, "magnetic_order": "antiferromagnetic"}, "notes_on_the_results": {"notes": ["The magnetic cell is twice as large as the crystal's primitive cell. That folds the bands, so the next band can be the same one, brought from another wavevector."], "on_the_method": {"known_error": "We have no test on magnets or on bands as narrow as its electrons' and holes', whose masses depend strongly on the functional and the U, and whose real carriers often hop as small polarons."}}, "run_times": {"this_property": ["r²SCAN+U single point with band energies, 6 runs (20 atoms, 224 k-points, spin-polarised): from 50 s (bands at 312 k-points) to 2.4 min (bands at 320 k-points) on 16 vCPUs, summing to 9.7 min.", "BoltzTraP2, band interpolation and Boltzmann transport (20 atoms, 20 bands, 502 irreducible k-points): 26 s on 4 vCPUs (Intel Xeon).", "Together these used 2.6 vCPU-hours."]}}